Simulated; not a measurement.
{"property": "adsorption energy", "adsorbate": "Zr(NEtMe)4", "adsorbate_name": "tetrakis(ethylmethylamido)zirconium", "adsorbate_formula": "C12H32N4Zr", "surface": "bare anatase TiO₂(101)", "series": ["Adsorption of compounds of Zr on bare anatase TiO₂(101), changing the ligands", "Adsorption of Zr(NEtMe)4 on bare oxides, changing the oxide"], "definition": "The energy of the slab with one adsorbate, less those of the relaxed clean slab and the free adsorbate, so that a negative one means binding. It has no zero-point, thermal or spin–orbit term.", "method": "Plane-wave PAW DFT, with a dipole correction and Gaussian smearing of 0.01 eV, extrapolated to none. r²SCAN+rVV10 relaxed the slabs at a cutoff of 570 eV with the Γ point. rev-vdW-DF2, RPBE-D3, HSE06-D3 and ωB97M-V are self-consistent single points on those structures, at 510 eV (570 for ωB97M-V). D3 is the dftd3 library's, with zero damping for RPBE and Becke–Johnson damping for HSE06. The free adsorbate is in a box, at Γ, relaxed from a conformer that the learned potential OrbMol chose. The DFT code's cutoffs are the middle of a smooth edge, and its single points have its search for lower electronic states. The slab's runs have no spin, and that with the adsorbate was tested for a magnetic state.", "slab": "The slab was cut from the bulk crystal, with 4 corrugated layers, of which the lowest is held. Its back is bare and relaxed. Its pattern was then repeated in a wider cell. Its cell has 160 O and 80 Ti, and one adsorbate on one side, which is 0.52 per nm².", "search": "The learned potential PET-MAD with D3 and another learned potential proposed poses from 240 starts and 48 further moves. DFT took a few steps in 10 trials, and went on to relax 2. The search was for the whole molecule, and didn't look for its reactions, whose products may lie much lower. Starts were put in contact, so a barrier may lie between the gas and a structure here.", "known_errors": "Against 25 measured energies of small molecules on bare MgO, TiO₂ and ZnO, r²SCAN+rVV10 passed our check. It missed them by 0.12 eV on average (20% of their mean), always binding too strongly, and changes between like cases by 0.08 eV (23%). The other methods' errors in the energies were 9% in rev-vdW-DF2, 17% in RPBE-D3, 24% in HSE06-D3 and 19% in ωB97M-V. None of those adsorbates had Zr, so this case counts as unchecked. In 76 adsorptions of molecules on silicon and, less often, its oxide and nitride, mostly weak ones, the mean differences from our values corrected to CCSD(T) were 8% (0.05 eV) for r²SCAN+rVV10, 10% for rev-vdW-DF2, 12% for ωB97M-V, 15% for RPBE-D3 and 17% for HSE06-D3. In 70 random cases, two searches that were at least as thorough as this one differed by over 0.05 eV in five (by up to 1.2 eV, or about 50%), and in a sixth only one of them found a minimum with the molecule whole. So a lower structure is missed in a few per cent or more. In 25 cases, 1.3 to 2 times the area moved the energy by 0.02 eV on average (1%), and 0.19 at most. In 27 cases on nine crystalline faces, a slab half as thick again moved it by 0.01 eV on average (1%) and 0.08 at most, but on rutile TiO₂(110) the thickness moved it by up to 0.3 eV (12%).", "doubts": ["Some of these results are doubtful; see the notes after them."], "adsorption_energy_eV": {"r²SCAN+rVV10": -3.27, "rev-vdW-DF2": -2.53, "RPBE-D3": -2.54, "HSE06-D3": -3.51, "ωB97M-V": -3.49}, "agreement": "The 5 functionals agree on the sign. They span 0.98 eV, or 30% of r²SCAN+rVV10's value.", "in_r²SCAN+rVV10": {"geometry": {"about": "A bond here is a distance within 0.4 Å of the sum of two covalent radii, or 0.3 Å with H.", "binding": "Its Zr is bonded to 3 O of the surface; 3 of its N are each bonded to 1 Ti of the surface.", "bonds_to_the_surface": {"adsorbate Zr (which had bonds to 4 N) to surface O (which had bonds to 2 Ti)": {"ang": [2.08, 2.12], "bond_index_ICOBI": [0.61, 0.54]}, "adsorbate N (which had bonds to 2 C and 1 Zr) to surface Ti (which had bonds to 5 O)": {"ang": [2.1, 2.1, 2.22], "bond_index_ICOBI": [0.6, 0.61, 0.49]}, "adsorbate Zr (which had bonds to 4 N) to surface O (which had bonds to 3 Ti)": {"ang": [2.73], "bond_index_ICOBI": [0.12]}}, "height_of_its_lowest_Zr_over_the_outermost_O_ang": 1.38, "its_most_changed_bonds_free_and_adsorbed_ang": {"Zr–N": [[2.072, 2.51], [2.054, 2.427], [2.063, 2.43], [2.076, 2.076]], "C–N": [[1.449, 1.5], [1.446, 1.496], [1.45, 1.487], [1.45, 1.486]], "C–H": [[1.103, 1.085], [1.101, 1.084], [1.104, 1.09], [1.102, 1.092]]}, "largest_move_in_the_slab_but_for_H_ang": {"O": 0.47}, "shortest_distance_to_its_periodic_images_ang": 5.18}, "parts_of_the_energy_eV": {"straining_the_slab": 2.89, "straining_the_adsorbate": 4.56, "between_its_periodic_images_without_the_slab": -0.01, "joining_the_two_in_those_shapes": -10.71}, "rVV10's_term_within_the_whole_eV": -1.34, "bader_charges_e": {"net_on_the_adsorbate's_atoms": 0.48, "at_its_closest_bonds_before_and_after": {"surface O (which had bonds to 2 Ti)": [-1.04, -1.21], "adsorbate N (which had bonds to 2 C and 1 Zr)": [-1.26, -1.2], "surface Ti (which had bonds to 5 O)": [2.3, 2.31], "adsorbate Zr (which had bonds to 4 N)": [2.37, 2.52]}}, "dipole_of_the_free_adsorbate_debye": 0.41, "shift_of_the_vacuum_level_on_adsorption_eV": -1.01, "other_relaxed_structures": [{"binding": "Its Zr is bonded to 3 O of the surface; 3 of its N are each bonded to 1 Ti of the surface.", "closest_bonds": ["adsorbate Zr (which had bonds to 4 N) to surface O (which had bonds to 2 Ti), 2.08 Å", "adsorbate Zr (which had bonds to 4 N) to surface O (which had bonds to 2 Ti), 2.10 Å"], "energy_from_the_same_zero_eV": -3.24}], "structure": {"about": "In Å, from the slab's nearest atom, with z along the outward normal.", "cell_ang": [[15.273, 0.0, 0.0], [-6.36, 12.664, 0.0], [0.0, 0.0, 37.0]], "adsorbate": ["Zr 0.84 -1.28 1.41", "C 0.63 -5.87 2.66", "C 0.20 -4.51 2.12", "N 1.24 -3.67 1.48", "C 2.56 -3.94 2.07", "H 1.11 -6.48 1.90", "H 1.30 -5.78 3.52", "H -0.26 -6.40 2.98", "H -0.22 -3.93 2.96", "H -0.61 -4.67 1.41", "H 3.31 -3.26 1.66", "H 2.54 -3.85 3.15", "H 2.90 -4.96 1.84", "C -3.56 0.21 2.33", "C -2.09 0.15 1.92", "N -1.59 -1.17 1.43", "C -2.35 -2.31 1.97", "H -3.76 -0.37 3.24", "H -4.24 -0.18 1.57", "H -3.81 1.25 2.53", "H -1.91 0.90 1.16", "H -1.51 0.48 2.78", "H -2.24 -2.39 3.05", "H -1.99 -3.23 1.52", "H -3.41 -2.24 1.74", "C -0.50 -2.13 5.52", "C -0.29 -1.01 4.50", "N 0.72 -1.28 3.49", "C 2.00 -1.52 4.12", "H 0.36 -2.27 6.18", "H -0.70 -3.08 5.01", "H -1.36 -1.90 6.15", "H -1.24 -0.82 4.02", "H -0.02 -0.09 5.05", "H 2.79 -1.70 3.38", "H 1.99 -2.41 4.77", "H 2.32 -0.66 4.73", "C 0.76 2.09 2.34", "C 2.23 1.73 2.26", "N 2.58 0.53 1.44", "C 3.87 0.03 1.99", "H 0.65 3.07 2.80", "H 0.23 1.37 2.96", "H 0.27 2.11 1.37", "H 2.59 1.56 3.28", "H 2.80 2.60 1.90", "H 3.84 -0.01 3.08", "H 4.71 0.68 1.72", "H 4.09 -0.97 1.61"], "nearest_atoms_of_the_slab": ["O 0.00 0.00 0.00", "Ti 1.31 -3.69 -0.63", "Ti -1.56 -1.11 -0.67", "O 2.26 -2.01 0.02", "Ti 3.27 1.36 -0.50", "O 0.36 -7.51 0.00", "O -2.43 -4.96 0.01", "O 4.43 2.63 0.15", "O 1.61 2.37 -0.64", "O -3.24 2.62 0.03", "O 4.46 -0.19 -0.71", "O -3.25 -0.16 -0.71", "O -5.23 -2.42 0.02", "O 2.41 -5.30 -0.60", "O -0.40 -2.71 -0.55", "O 0.05 -5.02 -1.33", "Ti 0.54 3.98 -0.82", "O -0.78 2.50 -1.31", "O 5.20 -5.00 0.05", "Ti -4.34 1.47 -0.86", "O 7.20 0.09 0.05", "O -2.75 -2.51 -1.35", "Ti -1.64 -4.09 -1.42", "O 2.15 0.11 -1.60", "Ti 0.46 0.99 -1.53", "Ti 4.13 -6.18 -0.84", "Ti 6.16 -1.12 -0.84", "O -5.63 -0.02 -1.36"]}}, "orbital_levels_from_the_vacuum_eV": {"about": "A thin slab's edges differ from a thick crystal's, and may be those of either face. An empty level within 1.2 eV of the vacuum is left out.", "r²SCAN+rVV10": {"clean_slab_over_the_whole_zone": {"highest_filled": -7.74, "lowest_empty": -5.0}, "free_adsorbate": {"highest_filled": -4.65}, "with_the_adsorbate_on_the_mesh": {"highest_filled": -5.19, "lowest_empty": -3.98, "shares_of_those_on_the_adsorbate": [0.94, 0.0]}}, "HSE06": {"clean_slab_over_the_whole_zone": {"highest_filled": -8.47, "lowest_empty": -4.59}, "free_adsorbate": {"highest_filled": -5.28}, "with_the_adsorbate_on_the_mesh": {"highest_filled": -5.77, "lowest_empty": -3.62, "shares_of_those_on_the_adsorbate": [0.95, 0.0]}}}, "notes_on_the_results": {"doubts": ["It counts as whole, but has 2 Zr–N bonds stretched by over 18%, and so has gone part of the way to a reaction."]}, "runs_below": "They are those on the slab with its adsorbate, and any that ran out of memory. The references' had like inputs, and are left out with their warnings. The first steps were stopped after six on purpose, which the DFT code can call a failure.", "run_times": ["relaxations with a learned potential, and not DFT (289 atoms): 99 s on one shared H100.", "search for poses with the learned potential PET-MAD-S 1.6.0 and D3 (289 atoms): 7,935 s on 16 vCPUs (AMD EPYC).", "run in the DFT code that needed more memory, 6 runs: 90 to 563 s each on 8 vCPUs (AMD EPYC).", "r²SCAN+rVV10 first steps from several poses in the DFT code, 3 runs (289 atoms): 710 to 1,116 s each on 16 vCPUs (AMD EPYC).", "r²SCAN+rVV10 relaxation, 2 runs (289 atoms): 552 to 646 s each on 16 vCPUs (AMD EPYC, Intel Xeon).", "run in the DFT code that needed more memory, 2 runs: 374 to 444 s each on 16 vCPUs (AMD EPYC).", "r²SCAN+rVV10 single point, 2 runs (289 atoms): 286 to 468 s each on 32 vCPUs (AMD EPYC).", "rev-vdW-DF2 and RPBE single points (289 atoms): 269 s on 8 vCPUs (AMD EPYC).", "HSE06 single point (289 atoms): 36 s on one H200.", "ωB97M-V single point (289 atoms): 86 s on one H200."]}